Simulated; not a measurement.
{"formula": "NbAs2", "space_group": "C2/m", "property": "Seebeck coefficient against doping and temperature", "of": {"carriers": "electrons"}, "method": {"name": "Boltzmann equation at a constant relaxation time, on HSE06's bands with spin–orbit coupling, as our own script fitted them to its levels and r²SCAN's", "program": "The DFT code and BoltzTraP2 26.3.1", "known_error": "In our tests on five undoped semimetals at 300 K, it had the wrong sign in two, and missed the measured coefficients by 8 to 79 μV/K, while it gave another, Fe₂VAl, a false gap of about 1 eV. In later tests with the DFT code on ScAs and WSi₂, whose bands overlap by over 1 eV, it had the right signs, and missed their small coefficients by up to 7 μV/K. Our only test on a doped crystal whose bands overlap by over 0.1 eV in r²SCAN was Cu₃SbSe₄, which is really a semiconductor, and there it missed measured coefficients by up to 370 μV/K."}, "notes": ["BoltzTraP2 interpolated the bands from 541 k-points that symmetry leaves distinct, and misses further points near the edges by about 3 meV.", "Each mass is that of one parabolic band with as many electrons and the same conductivity or Seebeck coefficient. Those are of the electrons alone, and count the undoped crystal's own among them.", "The values without an axis are for grains of all orientations side by side. In so low a symmetry the axes are the conductivity's principal ones, which are found anew at each doping and temperature.", "While one sign of carrier conducts, the coefficient depends on how the relaxation time changes with energy, and not on its length. The second set of values has scattering in proportion to the density of states, which in doped crystals missed measurements by more, nearly always falling short, and sometimes had the wrong sign. Among undoped semimetals it had the measured sign in CoSi, NbP, NbAs, TaAs and ScAs, but on r²SCAN's bands not in Fe₂VAl.", "Doping only moves the Fermi level in the static crystal's bands, which is crude at 10²¹ per cm³. Phonon drag and polarons are left out, and whether the crystal can be so doped or so heated isn't calculated."], "caution": "Some of these results are doubtful; see the notes after them.", "structure": {"cell": {"a": 9.375, "b": 3.416, "c": 7.841, "beta": 119.47}, "sites": [["Nb", "4i", 0.1573, 0, 0.1966], ["As", "4i", 0.1406, 0, 0.5286], ["As", "4i", 0.4052, 0, 0.1051]], "relaxed_in": "r²SCAN", "starting_structure": "a measured one from the Crystallography Open Database"}, "values": {"net_doping_per_cm3": [1e+18, 1e+19, 1e+20, 1e+21], "seebeck_coefficient_microvolt_per_K": {"300 K": [-6, -17, -68, -24], "600 K": [-19, -26, -76, -48], "900 K": [-27, -31, -63, -68]}, "seebeck_coefficient_with_scattering_by_density_of_states_microvolt_per_K": {"300 K": [-22, -24, -31, -3], "600 K": [-39, -40, -43, -10], "900 K": [-41, -41, -45, -17]}, "seebeck_coefficient_by_axis_microvolt_per_K": {"best conducting": {"300 K": [-25, -33, -62, -24], "600 K": [-47, -52, -84, -47], "900 K": [-59, -62, -84, -65]}, "second": {"300 K": [14, 1, -71, -23], "600 K": [0, -7, -70, -47], "900 K": [-9, -13, -51, -68]}, "third": {"300 K": [50, 30, -89, -26], "600 K": [46, 37, -53, -53], "900 K": [39, 34, -14, -76]}}, "conductivity_over_relaxation_time_1e18_per_ohm_m_s": {"300 K": [10, 10, 16, 90], "600 K": [17, 17, 21, 87], "900 K": [26, 26, 28, 82]}, "conductivity_over_relaxation_time_by_axis_1e18_per_ohm_m_s": {"best conducting": {"300 K": [18, 19, 31, 160], "600 K": [29, 29, 36, 150], "900 K": [41, 42, 47, 140]}, "second": {"300 K": [8.2, 8.1, 12, 77], "600 K": [14, 14, 17, 74], "900 K": [23, 23, 24, 70]}, "third": {"300 K": [3.6, 3.5, 5.6, 38], "600 K": [8.1, 8.0, 8.6, 38], "900 K": [14, 14, 14, 37]}}, "undoped_seebeck_coefficient_microvolt_per_K": {"300 K": -5, "600 K": -18, "900 K": -26}, "undoped_seebeck_coefficient_with_scattering_by_density_of_states_microvolt_per_K": {"300 K": -22, "600 K": -39, "900 K": -40}, "undoped_seebeck_coefficient_by_axis_microvolt_per_K": {"best conducting": {"300 K": -24, "600 K": -47, "900 K": -58}, "second": {"300 K": 15, "600 K": 1, "900 K": -8}, "third": {"300 K": 53, "600 K": 47, "900 K": 40}}, "undoped_conductivity_over_relaxation_time_1e18_per_ohm_m_s": {"300 K": 10, "600 K": 17, "900 K": 26}, "undoped_conductivity_over_relaxation_time_by_axis_1e18_per_ohm_m_s": {"best conducting": {"300 K": 18, "600 K": 28, "900 K": 41}, "second": {"300 K": 8.2, "600 K": 14, "900 K": 23}, "third": {"300 K": 3.6, "600 K": 8.1, "900 K": 14}}, "undoped_carriers_of_each_sign_per_cm3": {"300 K": 2.9e+19, "600 K": 7e+19, "900 K": 1.3e+20}, "fermi_level_above_the_conduction_band_bottom_eV": {"300 K": [0.08, 0.09, 0.15, 0.42], "600 K": [0.09, 0.1, 0.14, 0.41], "900 K": [0.1, 0.11, 0.14, 0.4]}, "conductivity_mass_in_electron_masses": {"300 K": [0.15, 0.15, 0.19, 0.31], "600 K": [0.2, 0.2, 0.21, 0.32], "900 K": [0.24, 0.24, 0.24, 0.34]}, "seebeck_mass_in_electron_masses": {"300 K": [0.51, 0.52, 0.64, 0.79], "600 K": [0.66, 0.67, 0.72, 0.81], "900 K": [0.75, 0.75, 0.77, 0.8]}, "highest_power_factor_over_relaxation_time_1e10_W_per_m_K2_s": {"300 K": 11, "600 K": 30, "900 K": 44}, "doping_at_that_power_factor_per_cm3": {"300 K": 3e+20, "600 K": 4e+20, "900 K": 6e+20}, "seebeck_coefficient_at_that_power_factor_microvolt_per_K": {"300 K": -56, "600 K": -83, "900 K": -87}, "overlap_of_these_bands_eV": 0.13}, "ground_state": {"method": "r²SCAN", "program": "dft", "energy_above_hull_meV_per_atom": 0, "magnetic_order": "none"}, "notes_on_the_results": {"notes": ["The bands are r²SCAN's, corrected by a fit to HSE06's own levels at 80 k-points. Near the edges the fit misses a point that is left out of it by about 9 meV, on average.", "The bands have an overlap of 0.13 eV, against an overlap of 0.17 eV in r²SCAN with spin–orbit coupling. A narrow gap or an overlap can change much with the method, and these results with it. HSE06 was made self-consistent on a thin k-mesh, which can widen a narrow gap by about 0.05 eV.", "Within 0.3 eV of their bottom, the conduction bands have minima at a point near k = (0, 0.05, 0.5) (2 valleys), at a point near k = (1, 0.13, −0.5) (2 valleys, 0.08 eV higher) and at a point near k = (0.93, 0.13, 0.05) (2 valleys, 0.19 eV higher). Here k is in the reciprocal axes of the conventional cell. Near the valence band's top the fit misses one of HSE06's own levels by 25 meV. Valleys with a barrier of under 15 meV between them count as one.", "If the real crystal has a gap, even HSE06 may leave it too narrow or closed, since the structure was relaxed without one, which can move the bonds that set it.", "The undoped crystal's own electrons and holes change the coefficient by 10 μV/K or more up to 10²⁰ per cm³ at 300 K, up to 10²⁰ at 600 K and up to 10²⁰ at 900 K, and the second set's often at heavier doping and lower temperature too. Those values hang on the overlap, and on giving electrons and holes the same relaxation time.", "The undoped values hang on the overlap, and the coefficient above all on the assumption that electrons and holes have the same relaxation time.", "The highest power factor is sought among the dopings of 10¹⁷ to 10²¹ per cm³ that give the coefficient the carriers' own sign, and leave the Fermi level within 0.5 eV of the overlap. At 300, 600 and 900 K its coefficient is under 100 μV/K in size, so the carriers' own conduction of heat would leave a poor thermoelectric."]}, "run_times": {"this_property": ["r²SCAN+SOC single point with band energies, 8 runs (6 atoms, 480 k-points): from 12 s (bands at 12 k-points) to 28 s (bands at 134 k-points) on 16 vCPUs (AMD EPYC), summing to 2.7 min.", "Gaussian-process model of a hybrid's correction to the bands, 4 runs: 1 to 2 s each on 4 vCPUs, summing to 5 s.", "HSE06+SOC single point with band energies, 3 runs (6 atoms, 30 k-points, light settings): from 62 s (bands at 20 k-points) to 74 s (bands at 28 k-points) on 16 vCPUs (AMD EPYC), summing to 3.4 min.", "BoltzTraP2, band interpolation and Boltzmann transport (6 atoms, 6 bands, 541 irreducible k-points): 10 s on 4 vCPUs (Intel Xeon).", "BoltzTraP2, band interpolation and search for valleys (6 atoms, 6 bands, 541 irreducible k-points): 5 s on 4 vCPUs (AMD EPYC).", "Together these used 99 vCPU-minutes."]}}